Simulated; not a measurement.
{"formula": "C7H5NSSe", "space_group": "P2_1/c", "property": "effective masses", "method": {"name": "r²SCAN+rVV10 without spin–orbit coupling or phonons, as the bare bands' conductivity masses, averaged over each edge's carriers at 300 K", "program": "The DFT code and BoltzTraP2 26.3.1"}, "notes": ["A carrier's mass is the harmonic mean over directions.", "The distance to the next band is the least at one k-point, among the states within 0.1 eV of the edge.", "Values are capped at 50 mₑ. A heavier mass is only rough, and the interpolation's noise can make it far too light.", "Coordinates of k are in the reciprocal axes of the conventional cell.", "The remaining notes are on the crystal's structure and ground state.", "In a crystal of molecules, the gap in r²SCAN+rVV10 was typically 35 to 45% narrower than by G₀W₀ in our tests."], "caution": "Some of these results are doubtful; see the notes after them.", "structure": {"cell": {"a": 8.046, "b": 6.012, "c": 15.555, "beta": 108.55}, "sites": [["C", "4e", 0.0042, 0.1464, 0.1248], ["C", "4e", 0.0542, 0.6892, 0.8282], ["C", "4e", 0.0956, 0.0411, 0.9092], ["C", "4e", 0.2148, 0.7098, 0.813], ["C", "4e", 0.2573, 0.0599, 0.8953], ["C", "4e", 0.3155, 0.6032, 0.3469], ["C", "4e", 0.479, 0.7186, 0.6021], ["H", "4e", 0.0264, 0.0438, 0.6968], ["H", "4e", 0.0477, 0.1699, 0.9441], ["H", "4e", 0.1307, 0.1652, 0.1147], ["H", "4e", 0.2597, 0.5846, 0.7755], ["H", "4e", 0.3585, 0.1402, 0.4637], ["N", "4e", 0.376, 0.2324, 0.9228], ["Se", "4e", 0.3012, 0.58, 0.0797], ["S", "4e", 0.4828, 0.0246, 0.1624]], "relaxed_in": "r²SCAN+rVV10", "starting_structure": "a measured one from the Crystallography Open Database"}, "values": {"electron_mass_mₑ": 2.6, "electron_masses_by_direction_mₑ": {"along b": 1.1, "along a": 6.0, "normal to the ab plane": "over 50"}, "electron_density_of_states_mass_mₑ": 5.1, "effective_density_of_conduction_states_at_300_K_per_cm3": 2.9e+20, "conduction_bottom_at": "near k = (0.5, 0.47, −0.08)", "distance_to_the_next_conduction_band_eV": 0.0, "hole_mass_mₑ": 9.1, "hole_masses_by_direction_mₑ": {"along b": 4.0, "at 11° from c": 21, "at 11° from the normal to the bc plane": 36}, "hole_density_of_states_mass_mₑ": 11, "effective_density_of_valence_states_at_300_K_per_cm3": 9.1e+20, "valence_top_at": "near k = (0, 0.43, 0)", "distance_to_the_next_valence_band_eV": 0.0}, "ground_state": {"method": "r²SCAN+rVV10", "program": "dft", "energy_above_hull_meV_per_atom": 203, "magnetic_order": "none"}, "notes_on_the_results": {"notes": ["Electrons, whose edge lies at a point near k = (0.5, 0.47, −0.08): 1.05 mₑ along b, 6.00 along a and 84 normal to the ab plane, with a harmonic mean of 2.65. Their density-of-states mass, with all bands and valleys, is 5.08 mₑ. At the edge's own wavevector, the next band lies 0.02 eV higher. Among the states within 0.1 eV of the edge, that vertical distance falls to zero."], "on_the_method": {"known_error": "We have no test on crystals of molecules or on bands as narrow as its holes', whose masses depend strongly on the functional, and whose real carriers often hop as small polarons."}}, "run_times": {"this_property": ["r²SCAN+rVV10 single point with band energies, 6 runs (60 atoms, 12 k-points): from 7 s (bands at 2 k-points) to 91 s (bands at 201 k-points) on 16 vCPUs, summing to 4.6 min.", "BoltzTraP2, band interpolation and Boltzmann transport (60 atoms, 10 bands, 440 irreducible k-points): 4 s on 4 vCPUs (AMD EPYC).", "Together these used 74 vCPU-minutes."]}}